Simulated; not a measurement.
{"formula": "Ce2Co3Ge5", "space_group": "Ibam", "property": "a calculation that gave no result", "of": {"calculation": "magnetocrystalline anisotropy", "settings": {"functional": "r2SCAN", "self-consistent": false}}, "method": {"name": "magnetocrystalline anisotropy, for the crystal as relaxed in r²SCAN", "program": "dft"}, "notes": ["The remaining notes are on the crystal's structure and ground state.", "r²SCAN leaves the 4f electron of trivalent Ce at the Fermi level, which can make an insulator a metal. A partly filled 4f shell has several states in r²SCAN, and a calculation can end in one that is up to 0.1 eV per atom above the lowest. r²SCAN puts the magnetic metals Cr, Fe and Co too low in energy beside many of their compounds, so one that has been made can seem unstable, most of all where that element is among its competing phases.", "r²SCAN can give a metal moments that are too large, or that the real one lacks, and can choose the wrong order."], "caution": "The crystal's structure or ground state is in some doubt; see the notes after the results.", "structure": {"cell": {"a": 9.715, "b": 11.713, "c": 5.88}, "sites": [["Ce", "8j", 0.2381, 0.3672, 0], ["Co", "4a", 0, 0, 0.25], ["Co", "8j", 0.1105, 0.6365, 0], ["Ge", "4b", 0.5, 0, 0.25], ["Ge", "8g", 0, 0.2365, 0.25], ["Ge", "8j", 0.1555, 0.1001, 0]], "relaxed_in": "r²SCAN", "starting_structure": "a calculated one from the Materials Project"}, "ground_state": {"method": "r²SCAN", "program": "dft", "energy_above_hull_meV_per_atom": 2, "magnetic_order": "ferrimagnetic", "kind_of_order_is_decided_in_this_method": false}, "notes_on_the_results": {"notes": ["The anisotropy is not settled, since the spins' response to spin–orbit coupling comes out unstable. An unstable response may be the method's fault, or the calculated collinear order may be no minimum.", "The remaining notes are on the crystal's structure and ground state.", "The magnetic order is undecided, since the lowest states are too close to rank with confidence.", "In its magnetic order, a distortion shifts atoms by up to 0.01 Å, which is averaged out in the structure that is given."]}, "run_times": {"this_calculation": ["r²SCAN single point with force-theorem magnetic anisotropy, stopped by an error, 3 runs (20 atoms, 144 k-points, spin-polarised): 13 to 14 min each on 16 vCPUs (AMD EPYC), summing to 39 min."]}}